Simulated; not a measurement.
{"formula": "SrMgP3O2N5", "space_group": "P2_1/c", "property": "band gap under pressure", "method": {"name": "r²SCAN, from cells of slightly less and more volume with the shape and atoms relaxed, at 0 K", "program": "dft", "known_error": "In our tests of r²SCAN on nine mostly stiff crystals without moments, the gap's dE/d ln V was on average 1.0 eV from the measured one and its dE/dP 7 meV per GPa, though a soft crystal's error per GPa can be many times that."}, "notes": ["The remaining notes are on the crystal's structure and ground state.", "The gap in r²SCAN is typically 20 to 30% too narrow, by our tests."], "structure": {"cell": {"a": 6.942, "b": 6.622, "c": 13.954, "beta": 118.42}, "sites": [["Sr", "4e", 0.0188, 0.2457, 0.3935], ["Mg", "4e", 0.4797, 0.0065, 0.115], ["P", "4e", 0.2242, 0.2406, 0.7102], ["P", "4e", 0.2408, 0.7245, 0.9116], ["P", "4e", 0.4366, 0.5172, 0.1195], ["O", "4e", 0.2125, 0.0917, 0.1298], ["O", "4e", 0.2788, 0.55, 0.4502], ["N", "4e", 0.0142, 0.6997, 0.7992], ["N", "4e", 0.2295, 0.5822, 0.0029], ["N", "4e", 0.3243, 0.0239, 0.6971], ["N", "4e", 0.3911, 0.2046, 0.3381], ["N", "4e", 0.4478, 0.6889, 0.8898]], "relaxed_in": "r²SCAN", "starting_structure": "a calculated one from the Materials Project"}, "values": {"gap_slope_with_pressure_meV_per_GPa": 40.3, "gap_slope_with_log_volume_eV": -4.21, "least_direct_gap_slope_with_log_volume_eV": -4.21, "hydrostatic_bulk_modulus_GPa": 104}, "ground_state": {"method": "r²SCAN", "program": "dft", "energy_above_hull_meV_per_atom": 0, "band_gap_eV": 4.77, "magnetic_order": "none"}, "notes_on_the_results": {"notes": ["With 2% less and more volume (steps of 0.02 in ln V), and the shape and atoms relaxed, the pressure changes by +2.27 and −1.91 GPa, which is a bulk modulus of 104 GPa. Each 1% of volume changes a by 0.45%, b by 0.14% and c by 0.57%, and the angles too.", "The r²SCAN gap changes by +83 meV when squeezed and by −86 meV when stretched, so dE/d ln V is −4.21 eV and dE/dP is 40.3 meV per GPa.", "The gap stays direct, so the least direct gap has nearly the same slope."]}, "run_times": {"this_property": ["r²SCAN relaxation in a fixed cell, 9 runs (48 atoms, 64 k-points): from 27 s (2 steps) to 80 s (5 steps) on 16 vCPUs (AMD EPYC), summing to 8.4 min.", "r²SCAN single point with band energies, 3 runs (48 atoms, 18 k-points, bands at 38 k-points): 22 to 23 s each on 16 vCPUs (AMD EPYC), summing to 67 s.", "Together these used 2.5 vCPU-hours."]}}